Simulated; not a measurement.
{"material": "amorphous In₆₂Zn₃₈ oxide", "family": "amorphous oxide semiconductors", "design": {"base": "Zn", "second": "In", "second_percent": 62, "third": null, "third_percent": 0, "fourth": null, "fourth_percent": 0}, "nominal_atomic_percent": {"In": 26.84, "O": 56.71, "Zn": 16.45}, "method": "One cell of this glass, which learned potentials quenched from the melt and DFT then relaxed. One cell's values scatter about the glass's. Springs kept the hot anions from pairing. So fast a quench leaves more disorder than a real glass has, and the composition may really crystallise or unmix. VASP then calculated the cells in r²SCAN+rVV10 at one k-point, without spin. A cell counts as relaxed if no force is over 0.15 eV/Å. A learned potential proposes how the ions follow a strain or a field, and directions in which it slides are pinned. That can leave one cell's modulus a fifth too high. The moduli are Voigt's averages, an upper bound. Neighbours are counted within 1.32 times the cation's usual distance to its three nearest anions, and their means are over the cations. The mean bond length averages each kind of bond's median. The formation energy is from the elements' crystals and molecules, whose runs had their own cutoff and k-meshes, with no correction. The electrons' responses are plain r²SCAN's. ε∞ is from our DFT code, by perturbation theory on a 3×3×3 mesh, with the cells as VASP had relaxed them. The ions' part of κ is VASP's, with Born charges from a finite field at one k-point. The spectrum is VASP's, of independent electrons on a 3×3×3 mesh, with the empty bands raised by HSE06's shift. Tauc's line is fitted where α is 30,000 to 200,000 per cm, and no gap is given where it ends well below the cells' lowest transitions. The index is at 633 nm, from our DFT code's ε∞, with that spectrum's dispersion.", "check_against_measurements": {"summary": "Against measurements on dense films and bulk glasses of oxides and oxynitrides, this method's mean error, and its root-mean-square error in a change, were: density 1% low and 5% (45 cases); Young's modulus 18% low and 21% (29 cases); index 1% high and 3% (34 cases); dielectric constant κ 3% low and 37% (76 cases); Tauc gap 13% low and 23% (31 cases, and 1 with no value). Over amorphous materials of all sorts, they were 1% high and 2% for 50 bond lengths, and 1% high and 13% for 53 coordination numbers. No formation energy or thermal conductivity was compared. Those cases had ε∞ from VASP's finite field at one k-point, so the index and κ with our DFT code's ε∞ haven't been compared with measurements.", "properties": {"density": {"bar": "met", "least_change_taken_as_resolved": "12%"}, "Young's modulus": {"bar": "missed, with an error in a change of 21% (23% among films), against a bar of 11% and 64% for predicting no change", "least_change_taken_as_resolved": "26%"}, "refractive index": {"bar": "missed, with an error in a change of 4.1% among films, against a bar of 3.5% and 19% for predicting no change", "least_change_taken_as_resolved": "7%"}, "dielectric constant κ": {"bar": "missed, with an error in a change of 37% (45% among films), against a bar of 15% and 90% for predicting no change", "least_change_taken_as_resolved": "57%"}, "mean bond length": {"bar": "missed, with an error in a change of 2.7% among films, against a bar of 2% and 22% for predicting no change", "least_change_taken_as_resolved": "4%"}, "mean coordination number": {"bar": "missed, with an error in a change of 13% (15% among films), against a bar of 10% and 69% for predicting no change", "least_change_taken_as_resolved": "17%"}}}, "atoms_in_the_cell": {"In": 26, "O": 55, "Zn": 16}, "density_g_per_cm3": 6.601, "youngs_modulus_gpa": 115.609, "mean_coordination": 5.119, "mean_bond_length_angstrom": 2.11, "formation_energy_ev_per_atom": -1.712, "static_dielectric_constant": 14.418, "refractive_index": 2.198, "bulk_modulus_gpa": 125.042, "shear_modulus_gpa": 42.949, "electronic_dielectric_constant": 4.507, "hse06_gap_between_levels_at_gamma_ev": 2.331, "failures": [], "structure_from_the_learned_potential": {"cubic_cell_side_angstrom": 10.759, "positions_angstrom": {"In": [[8.977, 6.777, 3.642], [5.916, 10.574, 10.663], [0.563, 0.994, 1.279], [8.752, 2.252, 10.649], [8.561, 10.406, 2.558], [10.315, 7.488, 0.823], [5.824, 8.245, 2.195], [1.733, 6.772, 9.255], [4.076, 6.603, 7.024], [9.497, 3.531, 6.511], [7.679, 7.737, 8.729], [9.887, 6.606, 6.717], [4.809, 7.768, 9.831], [2.622, 7.697, 1.648], [5.029, 5.27, 3.805], [3.637, 2.087, 10.424], [6.89, 6.786, 5.807], [3.706, 8.66, 4.561], [1.67, 8.961, 6.954], [4.488, 4.962, 0.508], [6.629, 4.416, 8.692], [0.29, 1.41, 8.453], [1.351, 5.653, 4.576], [6.209, 2.364, 2.363], [9.479, 0.259, 5.755], [4.213, 0.612, 7.311]], "O": [[8.053, 10.119, 4.542], [6.005, 6.703, 0.579], [8.254, 8.04, 6.73], [9.185, 0.135, 7.817], [2.832, 3.636, 1.022], [1.086, 6.385, 2.379], [7.119, 9.647, 1.36], [4.932, 1.241, 1.262], [4.132, 0.349, 9.331], [6.147, 0.658, 6.538], [2.653, 1.525, 3.65], [2.434, 0.552, 0.747], [7.075, 1.334, 9.853], [5.856, 4.421, 2.039], [5.33, 8.259, 5.93], [3.195, 2.313, 6.615], [4.973, 3.644, 9.772], [8.585, 5.433, 5.361], [0.331, 5.592, 10.393], [0.469, 4.8, 6.469], [5.087, 9.888, 3.528], [5.567, 2.881, 4.254], [1.226, 10.3, 8.587], [4.182, 7.06, 3.009], [6.889, 6.957, 3.612], [9.81, 3.087, 8.706], [0.336, 7.715, 7.971], [2.527, 7.265, 5.656], [5.817, 6.399, 8.416], [0.341, 3.828, 3.539], [8.646, 2.214, 5.052], [3.092, 10.242, 5.996], [5.358, 5.375, 5.832], [3.224, 8.171, 8.416], [10.619, 3.011, 0.898], [8.491, 5.766, 8.228], [1.918, 2.645, 9.164], [7.879, 4.207, 10.456], [0.268, 1.806, 6.345], [8.17, 1.872, 2.037], [3.274, 6.496, 10.757], [3.066, 4.465, 4.111], [10.105, 0.574, 10.415], [7.412, 3.069, 7.333], [6.235, 9.141, 9.16], [10.383, 0.64, 3.056], [1.328, 8.395, 0.065], [2.267, 9.249, 3.059], [4.281, 9.078, 0.699], [9.157, 8.264, 10.069], [9.738, 8.586, 2.549], [0.492, 9.952, 5.441], [2.805, 5.366, 8.109], [9.112, 5.881, 1.763], [10.661, 7.208, 4.788]], "Zn": [[2.125, 3.232, 2.81], [6.746, 2.428, 5.651], [2.521, 9.911, 10.062], [7.461, 1.024, 8.031], [9.663, 2.496, 3.408], [3.753, 2.719, 4.87], [9.543, 4.87, 9.522], [7.37, 5.451, 1.099], [2.119, 3.74, 7.425], [10.753, 4.785, 1.858], [0.478, 8.936, 3.795], [6.285, 9.893, 5.234], [3.573, 0.12, 2.447], [1.683, 0.871, 5.255], [1.272, 3.858, 10.493], [10.138, 9.621, 9.174]]}}, "structure_relaxed_by_dft": {"cubic_cell_side_angstrom": 10.73, "positions_angstrom": {"In": [[8.932, 6.776, 3.653], [5.904, 10.556, 10.626], [0.581, 0.978, 1.3], [8.747, 2.248, 10.622], [8.536, 10.391, 2.54], [10.277, 7.462, 0.841], [5.812, 8.224, 2.2], [1.719, 6.77, 9.242], [4.045, 6.569, 7.003], [9.462, 3.523, 6.495], [7.677, 7.737, 8.696], [9.873, 6.591, 6.699], [4.806, 7.748, 9.793], [2.612, 7.686, 1.639], [5.026, 5.257, 3.795], [3.636, 2.087, 10.39], [6.86, 6.719, 5.842], [3.689, 8.636, 4.547], [1.661, 8.946, 6.93], [4.474, 4.962, 0.514], [6.615, 4.396, 8.67], [0.294, 1.401, 8.434], [1.345, 5.637, 4.552], [6.204, 2.369, 2.349], [9.444, 0.251, 5.741], [4.196, 0.606, 7.282]], "O": [[8.027, 10.088, 4.52], [5.992, 6.701, 0.575], [8.234, 8.026, 6.692], [9.181, 0.129, 7.809], [2.83, 3.637, 1.007], [1.081, 6.375, 2.371], [7.094, 9.621, 1.355], [4.93, 1.247, 1.252], [4.147, 0.356, 9.301], [6.133, 0.645, 6.522], [2.627, 1.522, 3.615], [2.44, 0.563, 0.734], [7.071, 1.336, 9.831], [5.846, 4.415, 2.029], [5.302, 8.202, 5.916], [3.181, 2.301, 6.587], [4.964, 3.645, 9.746], [8.552, 5.401, 5.355], [0.332, 5.582, 10.383], [0.467, 4.786, 6.449], [5.079, 9.856, 3.52], [5.556, 2.888, 4.231], [1.252, 10.282, 8.559], [4.164, 7.04, 2.996], [6.847, 6.918, 3.621], [9.79, 3.082, 8.698], [0.323, 7.713, 7.964], [2.504, 7.239, 5.639], [5.808, 6.382, 8.376], [0.337, 3.833, 3.535], [8.616, 2.2, 5.038], [3.085, 10.212, 5.961], [5.318, 5.32, 5.834], [3.214, 8.155, 8.388], [10.614, 2.995, 0.899], [8.474, 5.759, 8.2], [1.921, 2.628, 9.131], [7.87, 4.198, 10.431], [0.266, 1.814, 6.333], [8.166, 1.872, 2.03], [3.262, 6.491, 10.722], [3.06, 4.457, 4.087], [10.088, 0.557, 10.411], [7.397, 3.058, 7.31], [6.229, 9.126, 9.124], [10.362, 0.626, 3.071], [1.3, 8.388, 0.067], [2.255, 9.234, 3.045], [4.26, 9.063, 0.691], [9.122, 8.235, 10.064], [9.689, 8.568, 2.547], [0.481, 9.926, 5.435], [2.767, 5.352, 8.098], [9.085, 5.868, 1.783], [10.628, 7.189, 4.779]], "Zn": [[2.115, 3.235, 2.786], [6.721, 2.41, 5.632], [2.543, 9.884, 10.035], [7.443, 1.008, 8.005], [9.641, 2.495, 3.408], [3.74, 2.701, 4.839], [9.527, 4.869, 9.499], [7.357, 5.442, 1.098], [2.083, 3.725, 7.387], [10.716, 4.767, 1.841], [0.467, 8.924, 3.78], [6.277, 9.832, 5.24], [3.578, 0.122, 2.429], [1.666, 0.878, 5.229], [1.276, 3.852, 10.448], [10.15, 9.575, 9.175]]}}, "run_times": ["melt and quench on the learned potential PET-MAD-S 1.6, 2 runs (97 atoms): 3,447 to 5,410 s each on 16 vCPUs (AMD EPYC, Intel Xeon).", "r²SCAN response to a field in our DFT code, 4 runs (97 atoms): 27 to 47 s each on one H100."]}